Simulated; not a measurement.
{"what": "The passage of one Li atom through monolayer h-BN with a four-atom hole (one N and its three neighbours) whose 6 rim atoms each carry one H.", "series": ["Metals through monolayer h-BN with a four-atom hole (one N and its three neighbours) whose 6 rim atoms each carry one H (the metal changes)", "Li through openings in monolayer h-BN (the opening changes)"], "method": "Plane-wave PAW DFT in our DFT code, with a smooth cutoff about 510 eV, Gaussian smearing of 0.01 eV, a dipole correction and a search for lower electronic states at each minimum and top. Structures, and every value that names no other method, are from r²SCAN+rVV10 on Γ alone, at its own lattice constant. The values of HSE06+rVV10, rev-vdW-DF2, RPBE are single points at those structures, and not their own minima or saddles. HSE06's rVV10 has our DFT code's own fitted damping. RPBE has no dispersion. VASP 6.6.1 repeated r²SCAN+rVV10's single points with its own PAW datasets, at 600 eV. The periodic cell is neutral, with one guest, and the sheet free-standing, with no substrate, metal film or field. Energies are static, with no zero-point or thermal terms, and with collinear spin and no spin–orbit coupling.", "search": "The learned potential PET-MAD-S 1.6 proposed the structures: it dropped the atom on up to ten spots of each face (or of one, where they're alike) and put it at 16 random places in the sheet, all within 3.1 Å of the defect's middle, and relaxed 4 ways through, of which 3 had their minima relaxed in DFT. The minima and tops given here were then relaxed in r²SCAN+rVV10, with every atom free and the cell fixed, the tops by a climbing elastic band. The atom was also dropped into the widest channel in r²SCAN+rVV10 itself. The path is the lowest over all those hops, which may be joined through copies by symmetry. Hops that looked far lower than the highest weren't climbed. No path was tried on which the atom stays behind in place of one of the sheet's, so a lower route may exist.", "lab_check": "The barriers are unchecked, as we found no measured one for a metal's passage through a known opening. Against related measurements, mostly on supported sheets or bulk crystals, r²SCAN+rVV10 missed two of our marks. Taking a top under the free atom's energy plus 0.3 eV as passable, it gave 4 of 5 reported outcomes (3 of them inferred with DFT's help), but not the only one that was blocked, Au at bilayer silica. For K on graphene it gave a binding 46% (0.46 eV) stronger, and a height just over 7% lower, than those on graphite, against marks of 25% and 7%. It met our marks on 6 bond lengths in graphene's holes (1.2% off on average; 4 are EXAFS fits of N-doped carbon powders) and on adatoms' sites and magnetism (5 of 6 right, but not Co's site).", "known_errors": "The search can miss a lower path or minimum. A second one, with other random starts and twice the effort, moved 5 of 58 random cases' barriers by over 0.1 eV: one down by 0.4 eV (53%), and four up by 8 to 14%. Another learned potential led DFT to a barrier over 0.1 eV lower in 2 of 27 (by 4 to 5%), and to such a deeper minimum in 1 of 28 (by 7% of its binding). Cells about twice as large moved 10 barriers by 0.05 eV on average (1.5% of their mean, but 45% of the smallest), and their binding energies by up to 7%, though the cases that depend most on the k-mesh weren't among them. In 4 cases VASP, on the same structures, differed by up to 0.02 eV in the barrier (at most 8%) and up to 0.13 eV in the binding energy (29% of that one).", "definitions": "A minimum counts if the guest has pulled none of the sheet's atoms from its place and lies within 3.9 Å of the defect's axis, or else only where no other was found. A landing is the lowest such one that an atom dropped from that side relaxed into, which can lie within the sheet, or at which the proposed paths stopped at over 0.5 Å from the middle on that side, if the way from there has the same top. A barrier is the path's top over that landing, so it leaves out the energy to get away again afterwards. The binding energy is the free atom's and the empty sheet's, less that of the deepest minimum that counts, which needn't lie on the path. A height is over the sheet's middle plane, as that lies about the atom. The solid metal is bcc Li.", "empty_sheet": {"cell": "B33N35H6", "unstrained_lattice_constant_A": 2.499, "faces_are_alike": true, "widest_straight_channel_radius_to_the_nuclei_A": 1.78, "buckling_A": 1.79, "cell_moment_muB": {"r²SCAN+rVV10": 0.0, "HSE06+rVV10": 0.0, "rev-vdW-DF2": 0.0, "RPBE": 0.0, "r²SCAN+rVV10 in VASP": 0.0}, "highest_filled_and_lowest_empty_level_from_the_upper_vacuum_eV": {"r²SCAN+rVV10": [-5.99, -0.99], "HSE06+rVV10": [-6.55, -1.15]}, "about": "This is the lowest form that was found from starts near the plain cut. One whose atoms have hopped to other sites could be lower.", "largest_move_as_the_opening_relaxed_A": 1.51}, "free_atom_moment_muB": {"r²SCAN+rVV10": 1.0, "HSE06+rVV10": 1.0, "rev-vdW-DF2": 1.0, "RPBE": 1.0, "r²SCAN+rVV10 in VASP": 1.0}, "energies": {"barrier_from_above_eV": {"r²SCAN+rVV10": 0.54, "HSE06+rVV10": 0.57, "rev-vdW-DF2": 0.49, "RPBE": 0.53, "r²SCAN+rVV10 in VASP": 0.55}, "binding_energy_eV": {"r²SCAN+rVV10": 0.31, "HSE06+rVV10": 0.29, "rev-vdW-DF2": 0.33, "RPBE": 0.1, "r²SCAN+rVV10 in VASP": 0.32}, "top_over_the_free_atom_eV": {"r²SCAN+rVV10": 0.24, "HSE06+rVV10": 0.28, "rev-vdW-DF2": 0.16, "RPBE": 0.42, "r²SCAN+rVV10 in VASP": 0.23}, "deepest_minimum_over_the_solid_metal_eV": {"r²SCAN+rVV10": 1.31}, "top_over_the_solid_metal_eV": {"r²SCAN+rVV10": 1.86}, "deepest_minimum_over_an_adatom_on_the_perfect_sheet_eV": {"r²SCAN+rVV10": -0.16, "HSE06+rVV10": -0.15, "rev-vdW-DF2": -0.16, "RPBE": -0.16}, "top_over_an_adatom_on_the_perfect_sheet_eV": {"r²SCAN+rVV10": 0.38, "HSE06+rVV10": 0.41, "rev-vdW-DF2": 0.34, "RPBE": 0.36}}, "agreement": {"barrier_from_above": "The 4 functionals span 0.08 eV (15% of r²SCAN+rVV10's value), and agree on the sign.", "binding_energy": "The 4 functionals span 0.23 eV (74% of r²SCAN+rVV10's value), and agree on the sign.", "top_over_the_free_atom": "The 4 functionals span 0.26 eV (108% of r²SCAN+rVV10's value), and agree on the sign."}, "rates": {"about": "log₁₀ of the passages a second of an atom at the upper landing, by Arrhenius's law with an assumed, and not calculated, attempt frequency of 10¹³ per second. It leaves out getting away on the far side, and the atom's leaving by easier ways.", "at_100_C": {"r²SCAN+rVV10": 5.7, "HSE06+rVV10": 5.3, "rev-vdW-DF2": 6.4, "RPBE": 5.8, "spread_in_decades": 1.1}, "at_400_C": {"r²SCAN+rVV10": 9.0, "HSE06+rVV10": 8.7, "rev-vdW-DF2": 9.3, "RPBE": 9.0, "spread_in_decades": 0.6}}, "landing_from_above": {"height_A": 2.34, "nearest_neighbours_A": {"N": [2.17]}, "guest_hirshfeld_moment_muB": 0.68, "guest_bader_charge_e": 0.21, "largest_move_of_a_sheet_atom_A": 1.52, "cell_moment_muB": {"r²SCAN+rVV10": 1.0, "HSE06+rVV10": 1.0, "rev-vdW-DF2": 1.0, "RPBE": 1.0, "r²SCAN+rVV10 in VASP": 1.0}, "highest_filled_and_lowest_empty_level_from_the_upper_vacuum_eV": {"r²SCAN+rVV10": [-3.01, -1.83], "HSE06+rVV10": [-3.16, -1.84]}}, "top_of_the_path": {"height_A": -0.01, "nearest_neighbours_A": {"H": [1.95, 1.95], "N": [2.0, 2.0]}, "guest_hirshfeld_moment_muB": 0.33, "guest_bader_charge_e": 0.52, "largest_move_of_a_sheet_atom_A": 0.73, "cell_moment_muB": {"r²SCAN+rVV10": 1.0, "HSE06+rVV10": 1.0, "rev-vdW-DF2": 1.0, "RPBE": 1.0, "r²SCAN+rVV10 in VASP": 1.0}, "highest_filled_and_lowest_empty_level_from_the_upper_vacuum_eV": {"r²SCAN+rVV10": [-2.53, -1.52], "HSE06+rVV10": [-2.67, -1.53]}, "energy_of_bending_the_sheet_alone_eV": 0.66}, "path": {"about": "From above to below, in r²SCAN+rVV10. Energies count from the landing from above, and the images' include the smearing's entropy.", "steps": [{"minimum_eV": 0.0, "height_A": 2.34, "nearest_neighbours_A": {"N": [2.17]}}, {"hop": "climbed", "top_eV": 0.12, "images_height_A": [2.34, 2.03, 1.47, 1.88, 2.32, 3.3, 3.58, 3.15, 2.37], "images_eV": [0.0, 0.08, 0.12, 0.11, 0.0, 0.12, 0.12, 0.11, 0.04], "images_cell_moment_muB": [1.0, 1.0, 1.0, 1.0, 1.0, 1.0, 1.0, 1.0, 1.0], "its_dips_relaxed": [{"minimum_eV": 0.0, "height_A": 2.33, "nearest_neighbours_A": {"N": [2.17]}}]}, {"minimum_eV": 0.04, "height_A": 2.37, "nearest_neighbours_A": {"N": [2.29], "B": [2.64]}}, {"hop": "climbed", "top_eV": 0.54, "images_height_A": [2.37, 2.07, 1.3, -0.01, -1.71, -2.19, -1.74, -1.71, -2.34], "images_eV": [0.04, 0.1, 0.45, 0.54, 0.29, 0.13, 0.12, 0.12, 0.0], "images_cell_moment_muB": [1.0, 1.0, 1.0, 1.0, 1.0, 1.0, 1.0, 1.0, 1.0]}, {"minimum_eV": 0.0, "height_A": -2.34, "nearest_neighbours_A": {"N": [2.17]}}], "crosses_this_far_from_the_axis_A": 1.0}, "structures": {"about": "Cartesian positions in Å, from r²SCAN+rVV10, of the guest and of 24 of the sheet's atoms about its way.", "cell": [[14.996, 0.0, 0.0], [-7.498, 12.987, 0.0], [0.0, 0.0, 14.0]], "empty": ["B -2.49 2.89 -0.25", "N -1.26 2.27 -0.64", "B 1.25 -3.62 0.19", "N 1.32 -2.20 0.01", "N 2.57 -0.04 -0.01", "B 0.00 2.96 -0.64", "N 1.26 2.33 -0.90", "N 0.00 4.36 -0.31", "B 2.54 -1.47 0.00", "B 3.76 0.72 -0.18", "B 2.51 2.92 -0.52", "N -3.78 -2.18 0.30", "B -3.75 0.71 0.24", "N -2.59 -0.04 0.63", "N -3.72 2.15 -0.01", "B -1.27 -3.64 0.52", "B -2.57 -1.48 0.64", "N -1.39 -2.25 0.89", "H -0.58 -1.79 1.28", "H -1.76 0.47 0.88", "H -1.28 1.29 -0.89", "H 1.27 1.40 -1.28", "H 1.71 0.46 0.17", "H 0.46 -1.71 -0.17"], "landing_from_above": ["Li 1.17 1.82 2.25", "B -2.51 2.90 0.16", "N -1.25 2.24 -0.02", "B 1.26 -3.60 -0.24", "N 1.33 -2.22 -0.64", "N 2.64 -0.07 -0.91", "B -0.01 2.93 0.02", "N 1.26 2.24 0.13", "N 0.00 4.36 0.03", "B 2.56 -1.49 -0.64", "B 3.79 0.71 -0.53", "B 2.52 2.90 -0.14", "N -3.78 -2.18 0.29", "B -3.78 0.71 0.51", "N -2.64 -0.07 0.90", "N -3.75 2.16 0.33", "B -1.26 -3.60 0.26", "B -2.56 -1.48 0.64", "N -1.34 -2.22 0.66", "H -0.49 -1.75 0.96", "H -1.86 0.37 1.34", "H -1.25 1.24 -0.12", "H 1.24 1.23 0.08", "H 1.85 0.38 -1.34", "H 0.47 -1.75 -0.84"], "top_of_the_path": ["Li -0.88 0.50 0.00", "B -2.50 2.90 -0.28", "N -1.28 2.29 -0.81", "B 1.26 -3.62 0.27", "N 1.34 -2.21 0.09", "N 2.58 -0.05 -0.08", "B 0.01 2.99 -0.76", "N 1.26 2.36 -1.05", "N 0.01 4.36 -0.33", "B 2.55 -1.47 0.00", "B 3.76 0.72 -0.26", "B 2.52 2.93 -0.61", "N -3.77 -2.19 0.33", "B -3.76 0.71 0.29", "N -2.62 -0.04 0.81", "N -3.71 2.14 0.00", "B -1.28 -3.65 0.62", "B -2.58 -1.50 0.77", "N -1.42 -2.28 1.05", "H -0.60 -1.80 1.40", "H -2.07 0.42 1.54", "H -1.40 1.58 -1.54", "H 1.26 1.41 -1.40", "H 1.69 0.40 0.09", "H 0.50 -1.67 -0.08"]}, "run_times": ["relaxation with r²SCAN+rVV10 in our DFT code (2 atoms): 4 s on 8 vCPUs (AMD EPYC).", "starting structures, relaxed by the learned potential PET-MAD-S 1.6 (74 atoms): 88 s on 4 vCPUs (AMD EPYC).", "r²SCAN+rVV10 relaxations in our DFT code, with searches for lower electronic states, 27 runs (74 to 75 atoms): 35 to 160 s each on 16 vCPUs (AMD EPYC, Intel Xeon).", "a search for resting places and paths, by the learned potential PET-MAD-S 1.6 (75 atoms): 1,170 s on 8 vCPUs (Intel Xeon).", "r²SCAN+rVV10 climbing elastic band in our DFT code, with a search for lower electronic states at its top, 7 runs (75 atoms): 637 to 1,527 s each on 16 vCPUs (AMD EPYC).", "single points in our DFT code, with searches for lower electronic states, by r²SCAN+rVV10, rev-vdW-DF2, RPBE, 4 runs (1 to 75 atoms): 37 to 121 s each on 16 vCPUs (AMD EPYC).", "HSE06+rVV10 single point in our DFT code, started from r²SCAN+rVV10's, with searches for lower electronic states, 3 runs (74 to 75 atoms): 17 to 25 s each on one H200.", "single points in our DFT code, with searches for lower electronic states, by r²SCAN+rVV10 (74 atoms): 17 s on 16 vCPUs (AMD EPYC).", "HSE06+rVV10 single point in our DFT code, started from r²SCAN+rVV10's, with searches for lower electronic states (1 atoms): 12 s on one H100.", "r²SCAN+rVV10 relaxation of the solid metal in our DFT code (1 atoms): 8 s on 8 vCPUs (AMD EPYC)."]}